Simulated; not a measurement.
{"formula": "BaAu6Ga2Ge2", "space_group": "P-1", "property": "optical response and colour of a metal", "method": {"name": "r²SCAN", "program": "dft", "known_error": "In our tests on 21 metals, its reflectance near 633 nm missed the measured one by 4 percentage points in the median, but by 19 to 28 in copper, TiN and AuAl₂, and in an earlier test by 38 in VN."}, "notes": ["The spectrum is that of independent particles, without local fields or spin–orbit coupling. The free electrons' damping isn't calculated, but taken as 0.1 eV. The transitions between bands are smeared by 0.1 eV, and their lifetimes, which would smooth peaks and dips, are left out.", "A reflectance is a flat surface's at normal incidence, and the colour is that of its mirror reflection in daylight. They and ε are means over polarisations. The film is free-standing and has that mean ε, and the sunlight is AM1.5G. The sphere is far smaller than the wavelength, and a value for a range is a mean over photon energy.", "r²SCAN puts the filled d bands of Au too high, so any transitions from them begin too low, in a true metal by some tenths of an eV.", "The lowest plasmon is taken as the first energy at which ε₁ rises through zero with an ε₂ under 2, or under 5 if that zero is sharp. The strongest peak of energy loss can lie far higher. Over 8 eV ε₁ often grazes zero, so the plasmon can be many eV wide, and another zero could have counted. Its energy hasn't been tested against measurement.", "The remaining notes are on the crystal's structure and ground state.", "The crystal's structure is within 0.1 Å of space group C2/m."], "values": {"unscreened_plasma_energy_of_free_electrons_eV": 3.98, "least_unscreened_plasma_energy_over_polarisations_eV": 3.21, "polarisation_of_plasmon_and_onset": "in the direction in which the crystal conducts best", "lowest_plasmon_eV": 10.65, "interband_onset_eV": null, "reflectance_percent": {"450 nm": 55, "550 nm": 59, "633 nm": 60, "650 nm": 60}, "permittivity_at_633_nm": {"ε1": -6.5, "ε2": 20}, "interband_ε2": {"0.5 eV": 57, "0.75 eV": 41, "1 eV": 38, "1.25 eV": 30, "1.5 eV": 28, "2 eV": 19, "3 eV": 11, "5 eV": 4.8}, "plasmonic_quality_−ε1/ε2_at_633_nm": 0.34, "colour_CIELAB": {"L*": 81, "a*": -1, "b*": 4, "C*": 4}, "sunlight_absorbed_by_an_opaque_piece_percent": 39, "daylight_through_a_10_nm_film_percent": 26, "width_of_hyperbolic_range_eV": 0.0, "absorption_of_a_small_sphere_in_water_um2_per_um3": {"400 to 700 nm": 17, "700 to 1350 nm": 4.9}, "mean_interband_ε2_from_800_to_2500_nm": 37}, "structure": {"cell": {"a": 6.492, "b": 6.496, "c": 6.945, "alpha": 87.79, "beta": 87.43, "gamma": 62.68}, "sites": [["Ba", "1a", 0, 0, 0], ["Au", "2i", 0.0355, 0.478, 0.7853], ["Au", "2i", 0.483, 0.482, 0.6974], ["Au", "2i", 0.4823, 0.0341, 0.7836], ["Ga", "2i", 0.3676, 0.3661, 0.0387], ["Ge", "2i", 0.2952, 0.2998, 0.4543]], "relaxed_in": "r²SCAN", "starting_structure": "a calculated one from the Alexandria database"}, "ground_state": {"method": "r²SCAN", "program": "dft", "energy_above_hull_meV_per_atom": 124, "magnetic_order": "none"}, "notes_on_the_results": {"notes": ["The free electrons' plasma energy is 3.98 eV (5.1 at 5° from c, 3.4 at 28° from a and 3.2 at 54° from b). The plasmon is given for light polarised in the direction in which the crystal conducts best. With the transitions between bands, the lowest plasmon lies at 10.65 eV, where that polarisation's ε₁ rises through zero and ε₂, with the free electrons' part, is 1.4.", "For light polarised in the direction in which the crystal conducts best, the ε₂ of the transitions between bands is already over 1 at 0.3 eV, the lowest energy that is looked at, so no onset is given. A clear window, in which it stays under 1 just above the plasmon, is looked for only where the plasmon lies under 5 eV.", "At 633 nm, by axis, ε is −21 + 22i at 5° from c, −1.6 + 18i at 58° from b and 2.5 + 18i at 32° from a. Depending on the polarisation, the reflectance runs from 50 to 75%, a contrast of 25 points.", "The absorption of a small sphere of it in water has no strong, clear peak between 0.5 and 5 eV, but rises to 96 μm² per μm³ by 5 eV. The sphere's plasmon needs ε₁ near −3.5 and a small ε₂.", "From 0.54 eV to 2.40 eV, ε₁ is negative for one polarisation and positive for another, and that is the widest of several such stretches. But to count as hyperbolic it has to be larger in size than ε₂ in both, and no such range is 0.05 eV wide. Within that stretch it comes nearest at 0.84 eV, where ε is −32 + 64i at 6° from c and 11 + 37i at 57° from a."]}, "run_times": {"this_property": ["r²SCAN single point with independent-particle optics (11 atoms, 280 k-points, 140-point k-mesh for the optics, 169 bands, k·p interpolation between the k-points): 2.0 min on 16 vCPUs (Intel Xeon)."]}}